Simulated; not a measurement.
{"material": "amorphous Si₈₁N₁₉ at 2.289 g/cm³", "nominal_atomic_percent": {"N": 19.0, "Si": 81.0}, "how_its_cells_were_made": "Learned potentials (NEPs) cooled 6 melts of about 100 atoms (starting temperature 2700 to 3300 K) at 4.8 to 82 K/ps, at the stated density. Of several coolings of each, the amorphous one of lowest energy was annealed by the learned potential PET-MAD. The amorphous ones were 5 from NEP89 and 1 from the NEP fitted to PBEsol. VASP, in r²SCAN+rVV10 without spin, then relaxed each glass's atoms at 0 K. Springs hindered gas molecules from forming while it was hot. The density is an input. So fast a quench leaves far more dangling bonds than a real film has, and the composition may really crystallise or unmix.", "cell": "Number 5 of 6. One cell's values scatter about the glass's.", "atoms_in_the_cell": {"N": 20, "Si": 83}, "structure": {"method": "A learned potential's quench, last relaxed in r²SCAN+rVV10 by our DFT code.", "cubic_cell_side_angstrom": 12.373, "positions_angstrom": {"N": [[11.66, 9.0, 5.92], [9.47, 9.5, 3.98], [7.69, 9.34, 1.8], [1.47, 10.74, 6.13], [12.02, 10.6, 3.84], [9.59, 12.24, 3.17], [5.45, 8.61, 6.18], [8.74, 1.22, 11.13], [6.45, 10.96, 7.51], [0.88, 11.28, 1.42], [7.21, 7.73, 4.11], [4.27, 11.12, 5.82], [12.11, 2.96, 11.34], [10.5, 10.29, 1.47], [11.17, 0.24, 12.36], [9.83, 3.43, 9.68], [2.53, 10.8, 3.6], [6.67, 10.51, 4.43], [9.02, 10.78, 11.61], [6.65, 5.73, 8.68]], "Si": [[1.72, 5.37, 7.17], [11.47, 6.2, 10.73], [0.4, 1.34, 3.54], [0.19, 4.98, 8.95], [6.88, 2.63, 5.47], [10.19, 8.39, 5.15], [5.82, 0.15, 8.17], [9.88, 12.3, 11.19], [5.28, 4.62, 9.13], [3.23, 11.55, 11.1], [7.33, 6.56, 10.12], [6.43, 3.4, 10.78], [1.89, 11.46, 7.7], [7.76, 9.31, 3.6], [6.0, 11.77, 3.31], [0.75, 0.82, 8.76], [8.81, 10.48, 0.95], [7.58, 1.68, 7.73], [10.38, 1.15, 4.06], [11.28, 9.75, 9.13], [10.44, 10.67, 3.15], [1.1, 2.71, 5.28], [2.31, 6.94, 1.17], [10.67, 3.97, 11.16], [8.39, 2.45, 9.89], [1.89, 10.29, 9.75], [11.78, 1.88, 0.33], [2.37, 12.11, 0.85], [8.09, 10.49, 8.07], [12.07, 1.99, 7.06], [2.65, 4.89, 12.21], [8.16, 0.01, 2.11], [4.6, 0.87, 10.32], [0.97, 11.45, 3.15], [9.05, 3.05, 4.63], [9.18, 4.52, 2.81], [8.44, 9.69, 10.36], [2.99, 3.68, 1.8], [11.79, 11.06, 0.53], [2.88, 10.25, 5.19], [9.29, 0.04, 7.61], [6.45, 8.6, 11.06], [3.78, 8.11, 5.84], [10.12, 6.95, 7.9], [6.47, 5.39, 11.98], [12.19, 10.59, 5.59], [1.22, 3.67, 10.68], [3.79, 10.9, 2.34], [3.43, 2.1, 5.71], [4.27, 6.2, 4.39], [9.45, 4.82, 6.48], [6.37, 8.35, 1.11], [10.73, 3.7, 8.17], [6.87, 4.85, 1.96], [4.14, 9.36, 11.19], [5.24, 2.93, 2.07], [8.71, 8.55, 6.95], [10.55, 5.93, 4.62], [6.15, 6.84, 3.0], [5.27, 1.56, 4.11], [4.28, 5.8, 10.88], [3.62, 3.8, 7.53], [2.67, 2.2, 9.43], [2.17, 7.6, 7.71], [12.11, 8.31, 7.48], [3.96, 8.81, 1.11], [1.49, 1.86, 1.54], [3.85, 0.09, 6.9], [2.31, 5.52, 3.2], [0.88, 7.48, 11.68], [9.8, 3.23, 0.9], [5.74, 1.81, 12.34], [7.17, 5.64, 6.99], [0.68, 5.06, 4.96], [5.79, 10.32, 6.0], [2.78, 7.63, 10.13], [9.53, 7.46, 10.11], [6.89, 7.67, 5.86], [10.98, 12.08, 9.2], [8.07, 1.64, 0.37], [0.08, 9.62, 11.13], [5.45, 4.55, 5.87], [10.97, 0.19, 6.08]]}}, "density": {"method": "It's an input.", "g_per_cm3": 2.29}, "pressure": {"method": "The static pressure at that density, in r²SCAN+rVV10 by our DFT code.", "known_error": "It was within 1.5 GPa of VASP's in 19 films. It depends on the quench, and isn't a prediction of a deposited film's stress.", "gpa": -3.9}, "thermal_conductivity": {"method": "Calculated by the harmonic theory of Allen and Feldman, in r²SCAN+rVV10 without spin, by our plane-wave PAW DFT code. That relaxed the cell's atoms again at its volume, to 0.003 eV/Å, and found its force constants by perturbation theory, at 500 eV and the k-point (¼, ¼, ¼). They were interpolated to 4×4×4 wavevectors. The long-ranged forces of the Born charges are left out in this cell, where the filled and empty levels at that k-point, which may be a defect's, lie within 0.5 eV, and the levels there are smeared by 0.05 eV. A mode's diffusivity sums its couplings to the others by the heat flux, and we gave that sum's delta function a Gaussian's standard deviation of 1.1 meV, which is four spacings of the lower half of the modes. The modes have Bose–Einstein statistics, and the structure is frozen at every temperature. Anharmonicity, the long free paths of sound waves, any electrons' heat and a film's interfaces are left out.", "known_error": "It failed its check, and can read far too low. For 17 films of silicon nitride, silicon and carbon at room temperature, it gave a median 0.7 of the measured value, and 0.4 to 1.0 for eight in ten. It told them apart no better than one constant does. Hydrogenated silicon came out at a third of the measured value, and a bulk diamond-like carbon at under a tenth. Three carbon films read 0.8 to 1.5 at room temperature, and 0.4 to 0.9 at 100 K.", "cautions": ["Some of these results are doubtful; see the notes after them."], "at_300_k_w_per_m_k": 0.746, "along_x_y_and_z_at_300_k_w_per_m_k": [0.834, 0.619, 0.784], "by_temperature_w_per_m_k": {"100 K": 0.432, "150 K": 0.58, "200 K": 0.664, "250 K": 0.714, "300 K": 0.746, "400 K": 0.781, "500 K": 0.799, "600 K": 0.81}, "notes_on_the_results": {"cautions": ["In this cell, halving or doubling the Gaussian changes the value at 100 K by 16%."]}}, "run_times": ["r²SCAN+rVV10 relaxation, perturbation theory and Allen–Feldman sums in our DFT code (103 atoms): 1,706 s on 16 vCPUs (AMD EPYC)."]}